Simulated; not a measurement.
{"formula": "MnInMoF6", "space_group": "P-31c", "property": "orbital make-up of the electronic states", "method": {"name": "r²SCAN+U (U = 1.7 eV on Mn and 2.7 eV on Mo), with Löwdin's projections of the states", "program": "our DFT code", "known_error": "In our tests on eleven compounds of Cr to Ni, VASP's U, which acts on other orbitals than our DFT code's, gave the d states 1 to 9 points more of the valence edge, in one made the lowest empty state another band's, and moved the d states' centre up by up to 0.4 eV and the anion's p down by up to 0.6 in the five where those were compared, while another choice of orbitals often changes a share by 10 to 60% of itself."}, "notes": ["Our DFT code projects the states on free atoms' orbitals, made orthogonal by Löwdin's method, and our own script averages over energy, so counts and shares are approximate.", "A shell's centre is the mean energy of the middle 80% of its filled states, over all its element's atoms, and its marks are the means around their 10% and 90% points. Its count includes its share of the bonds, so a formally empty shell has one too.", "What a shell has below the lowest energy that is counted, as in the 2s bands of N, O and F, is left out, so its count can be short.", "Energies are from the valence-band top, and states are counted down to −12 eV, or −17 for In 5s. A shell may have gaps between its marks, so its centre is a mean and needn't be a level. Weight in a distant band can pull a mark far out, and the centre too.", "The U lowers the filled states of the shell that it acts on and raises the empty ones, so these figures depend on its size.", "The shares of the highest filled and the lowest empty state are means over any states that are degenerate with them. Those within 0.3 eV can differ, since a flatter band nearby can outweigh that state.", "The rest of the states lies in shells that aren't named, such as most elements' outer s, or in no orbital, as between the atoms. Most metals' empty p shells aren't projected on, so their neighbours' counts and shares take in part of that weight.", "These states are calculated without spin–orbit coupling, which would split In 5p.", "The remaining notes are on the crystal's structure and ground state.", "The gap in r²SCAN+U may be too narrow, but a U on Mo or W can also open a gap in a crystal that is really a metal.", "r²SCAN+U can choose the wrong magnetic order, or give one to a crystal that really has none."], "caution": "The crystal's structure or ground state is in some doubt; see the notes after the results.", "structure": {"cell": {"a": 5.67, "c": 11.472}, "sites": [["Mn", "2c", "1/3", "2/3", 0.25], ["In", "2b", 0, 0, 0], ["Mo", "2d", "2/3", "1/3", 0.25], ["F", "12i", 0.0079, 0.3717, 0.6551]], "relaxed_in": "r²SCAN+U (U = 1.7 eV on Mn and 2.7 eV on Mo)", "starting_structure": "a calculated one from the Alexandria database"}, "values": {"filled_shells": {"Mn 3d": {"electrons_per_atom": 5.1, "centre_eV": -2.4, "lower_mark_eV": -5.6, "upper_mark_eV": -0.9}, "In 5s": {"electrons_per_atom": 1.9, "centre_eV": -1.35, "lower_mark_eV": -5.4, "upper_mark_eV": -0.4}, "In 5p": {"electrons_per_atom": 0.3, "centre_eV": -4.96, "lower_mark_eV": -6.2, "upper_mark_eV": -2.0}, "Mo 4d": {"electrons_per_atom": 3.9, "centre_eV": -2.9, "lower_mark_eV": -6.4, "upper_mark_eV": -0.5}, "F 2p": {"electrons_per_atom": 5.6, "centre_eV": -4.9, "lower_mark_eV": -6.1, "upper_mark_eV": -3.4}}, "shares_within_0.3_eV_of_the_valence_band_top_percent": {"F 2p": 31, "In 5s": 29, "Mo 4d": 24, "Mn 3d": 13, "the rest": 2}, "shares_within_0.3_eV_of_the_conduction_band_bottom_percent": {"In 5p": 57, "Mo 4d": 18, "F 2p": 4, "In 5s": 1, "the rest": 20}, "shares_of_the_highest_filled_state_percent": {"F 2p": 34, "Mo 4d": 28, "In 5s": 25, "Mn 3d": 11, "the rest": 2}, "shares_of_the_lowest_empty_state_percent": {"In 5p": 61, "Mo 4d": 14, "F 2p": 3, "the rest": 22}, "other_spins_edge_below_the_valence_band_top_eV": 0.59, "other_spins_edge_above_the_conduction_band_bottom_eV": 0.32, "top_and_bottom_have_opposite_spins": false}, "ground_state": {"method": "r²SCAN+U", "program": "our DFT code", "energy_above_hull_meV_per_atom": 65, "magnetic_order": "ferromagnetic", "kind_of_order_is_decided_in_this_method": false}, "notes_on_the_results": {"notes": ["The remaining notes are on the crystal's structure and ground state.", "The lowest calculated mixture of competing phases rests on the fitted energy of Mo, with which that metal's compounds are usually off by 0.1 eV for each of its atoms, and seldom by over 0.3. Alloys and other metal-rich compounds of Mo are left out in r²SCAN+U, and one of them might lower the mixture.", "The magnetic order is undecided, since the lowest states are too close to rank with confidence.", "The gap depends on the order: in r²SCAN+U and on the same k-points, another state, with opposed spins and no net moment, has a gap that is 0.28 eV wider."]}, "run_times": {"this_property": ["Our DFT code, r²SCAN+U single point with density of states (18 atoms, 75 k-points, 605-point k-mesh for the density of states, spin-polarised): 33 s on 16 vCPUs (AMD EPYC)."]}}